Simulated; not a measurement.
{"formula": "MnScF5", "space_group": "C2/c", "property": "dielectric response", "method": {"name": "r²SCAN+U (U = 1.7 eV on Mn) finite displacements for the vibrations and the Born charges, by forces and Berry phases, and HSE06 perturbation theory for the electronic permittivity, at 0 K, in its magnetic order", "program": "dft", "known_error": "In our tests of this method on magnetic insulators in which HSE06 gave a value, most of them with a U, the electronic permittivity was typically 5% from the measured one (12 crystals, whose mean errors reached 10%), and the static one typically 7% (15, many measured at room temperature, whose mean errors reached 21%)."}, "notes": ["Perturbation theory here doesn't take r²SCAN with spin, so the electronic permittivity is HSE06's, on the same structure.", "The indices and the reflectance, at normal incidence, hold well below the gap and above the vibrations, and the polarisability is by Clausius and Mossotti's relation. A single permittivity is a mean over directions, and the single index and the reflectance follow from the mean electronic permittivity. The principal indices are listed lowest first, and the birefringence is their spread.", "Tensors have x along a and y in the plane of a and b, and a Born tensor is that of the atom at its site's listed position, with a row for each direction of the field. An element's sites are numbered in the structure's order.", "The listed frequencies are harmonic, at Γ and transverse, with each degenerate set given once. Stability away from Γ wasn't calculated.", "The remaining notes are on the crystal's structure and ground state.", "In our tests on five chlorides and bromides, the gap in r²SCAN with a U was up to 1.5 eV too narrow. We have tested no fluoride, whose gap may be several eV too narrow.", "r²SCAN+U can choose the wrong magnetic order, or give one to a crystal that really has none."], "caution": "Some of these results are doubtful; see the notes after them.", "values": {"static_permittivity": null, "electronic_permittivity": 2.19, "ionic_permittivity": null, "refractive_index": 1.48, "principal_refractive_indices": [1.455, 1.487, 1.492], "birefringence": 0.038, "reflectance_below_the_gap": 0.037, "electronic_polarisability_Å3_per_formula_unit": 6.71, "static_permittivity_tensor": null, "electronic_permittivity_tensor": [[2.2, 0, 0.05], [0, 2.21, 0], [0.05, 0, 2.14]], "born_charges_e": [{"site": "Mn", "mean": 2.46, "tensor": [[2.58, 0, 0.09], [0, 2.45, 0], [0.14, 0, 2.35]]}, {"site": "Sc", "mean": 3.69, "tensor": [[3.73, -0.21, 0.2], [-0.06, 3.79, 0.11], [0.14, 0.07, 3.54]]}, {"site": "F1", "mean": -1.26, "tensor": [[-0.89, 0, 0.55], [0, -1.15, 0], [0.56, 0, -1.75]]}, {"site": "F2", "mean": -1.23, "tensor": [[-0.77, -0.2, 0.2], [-0.15, -1.84, 0.24], [0.2, 0.29, -1.08]]}, {"site": "F3", "mean": -1.21, "tensor": [[-1.93, -0.12, -0.62], [-0.08, -0.71, -0.04], [-0.62, -0.06, -0.99]]}], "infrared_active_frequencies_cm-1": [10, 100, 112, 114, 122, 136, 158, 182, 189, 209, 212, 268, 268, 308, 353, 410, 441, 458, 474, 512, 557], "permittivity_that_each_adds": null, "other_optical_frequencies_cm-1": [53, 74, 77, 94, 142, 153, 179, 219, 220, 227, 256, 261, 276, 436, 441, 476, 569, 593], "highest_polar_longitudinal_frequency_cm-1": 688}, "structure": {"cell": {"a": 8.868, "b": 6.446, "c": 7.732, "beta": 116.11}, "sites": [["Mn", "4e", 0, 0.4698, 0.25], ["Sc", "4a", 0, 0, 0], ["F", "4e", 0, 0.1072, 0.25], ["F", "8f", 0.0245, 0.3026, 0.9579], ["F", "8f", 0.2467, 0.0431, 0.6349]], "relaxed_in": "r²SCAN+U (U = 1.7 eV on Mn)", "starting_structure": "a calculated one from the Alexandria database"}, "ground_state": {"method": "r²SCAN+U", "program": "dft", "energy_above_hull_meV_per_atom": 42, "magnetic_order": "antiferromagnetic"}, "notes_on_the_results": {"notes": ["The static permittivity is too unsure to count as a result. A polar vibration, at 10 cm⁻¹, is too near zero to tell whether the crystal would distort, since for such a vibration a real frequency under 28 cm⁻¹ can't be told from an imaginary one. As calculated, the static permittivity would be 11.6 along b, and from 5.98 to 475 in the plane of a and c, with a mean of 164. The polar vibrations' mean frequency, weighted by what each adds and taken over inverse squares, is only roughly 10 cm⁻¹.", "The lowest optical vibration's kinetic energy is 69% F, 18% Mn and 13% Sc, and the highest one's 95% F.", "The structure's symmetry forbids piezoelectricity.", "For comparison, the crystal was relaxed again and calculated wholly in PBEsol, with a U of 3.9 eV on Mn. Its volume there is 0.2% larger. Its gap on the k-mesh is then 4.68 eV. That gives a mean electronic permittivity of 2.41 and no firm static one, with the lowest vibration at 4 cm⁻¹. That relaxation, and any run in PBEsol with phonons or Berry phases, count in this record's times, but not in its values."]}, "run_times": {"this_property": ["r²SCAN+U finite-difference Γ-point phonons with their ground state (14 atoms, 60 k-points, spin-polarised): 2.5 min on 16 vCPUs (AMD EPYC).", "r²SCAN+U single point with Berry-phase polarisation, 22 runs (14 atoms, 5×5×5 k-mesh, spin-polarised): 11 to 60 s each on 16 vCPUs, summing to 8.1 min.", "HSE06 single point (14 atoms, 15 k-points, spin-polarised): 11 s on 16 vCPUs (AMD EPYC).", "HSE06 DFPT permittivity and Born charges with their ground state (14 atoms, 15 k-points, further k-points of its own for the field's response, spin-polarised): 3.0 min on 16 vCPUs (Intel Xeon).", "PBEsol+U single point (14 atoms, 60 k-points, spin-polarised): 27 s on 4 vCPUs (AMD EPYC).", "PBEsol+U single point (14 atoms, 245 k-points, spin-polarised): 8 s on 16 vCPUs (AMD EPYC).", "PBEsol+U relaxation (14 atoms, 60 k-points, spin-polarised, 5 steps): 10 s on 16 vCPUs (Intel Xeon).", "PBEsol+U single point with band energies, 2 runs (14 atoms, 245 k-points, spin-polarised): 13 s (bands at 36 k-points) and 14 s (bands at 109 k-points) on 16 vCPUs (AMD EPYC).", "PBEsol+U DFPT Γ-point phonons, permittivity and Born charges with their ground state (14 atoms, 60 k-points, further k-points of its own for the field's response, spin-polarised): 37 s on 16 vCPUs (AMD EPYC).", "Together these used 4.1 vCPU-hours."]}}